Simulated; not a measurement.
{"property": "hyperfine couplings of a paramagnetic defect, as ESR and ENDOR would see them", "host": "monoclinic ZrO₂", "formula": "ZrO2", "defect": "Co on a site of Zr", "symbol": "Co_Zr", "charge": 0, "spin_S": "5/2", "method": "Every coupling is calculated by DFT, and not measured, in the plane-wave PAW program VASP 6.6.1 (a patched build), with the tensors as in Szász, Hornos, Marsman and Gali (Phys. Rev. B 88, 075202). Each is under its method's name: the screened hybrid HSE06; DD-PBE0, an unscreened hybrid with a share of 1/ε∞ = 0.206 of exact exchange (with ε∞ from r²SCAN in our DFT code); the meta-GGA r²SCAN; or the GGA PBEsol. With less exact exchange a trapped carrier tends to spread further. The cell has 144 sites, on r²SCAN's lattice from our DFT code, with the Γ point alone, a cutoff of 400 eV and the PAW files Co_pv, O and Zr_sv_GW. The starting structure and the spin came from an earlier search over sites, shapes and spins, in r²SCAN and HSE06 in our DFT code. HSE06 relaxed it at that spin, aiming at forces under 0.05 eV/Å. Each method was then made self-consistent at that one structure and spin, from HSE06's orbitals. The contact term includes VASP's perturbative term for the core's polarisation at Co and O, which VASP finds with a GGA's potential in every method. It leaves out the frozen core's polarisation at Zr. No zero-field splitting is given, since this method can't give one for spins on heavier atoms or on separate anions. The calculation is scalar-relativistic, with no spin–orbit coupling, and so has no g shift and no orbital term. It has no vibrations either. Nuclear spins, moments and abundances are from EasySpin's table, after Stone (IAEA INDC(NDS)-0658 and 0650).", "lab_check": "For transition-metal guests' own nuclei, the method missed its check against 28 measured couplings: HSE06's median error in a coupling's size was 39%, with 8 within 30%. DD-PBE0's was 39%, r²SCAN's 51% and PBEsol's 48%. Even the 16 d³ and d⁵ ions of V to Fe, which have little orbital moment, were all too small in size in HSE06, by 30 to 57%. The 5 d⁷ and d⁸ ions of Co, Ni and Cu, whose orbital term is left out, were all too large, by 15 to 216%. For nuclei other than transition-metal guests' own, the method passed its check against 73 measured couplings of 45 centres: HSE06's median error in a coupling's size was 7%, with 65 within 30%. DD-PBE0's was 7%, r²SCAN's 10% and PBEsol's 19%. HSE06's median error in 16 measured quadrupole couplings' sizes was 8%, and 58 of 71 centres had the point group of their source's model. Signs weren't checked, and many of the measured values were read from abstracts or from others' tables. Another 8 measured centres have no finished calculation.", "known_error": "In tests in HSE06 on a few centres, the largest coupling of the atom with the most spin changed by up to 7% in a cell twice as large (5 centres, in SiC, AlN, Si₃N₄ and HfO₂), by up to 3% with a higher cutoff and finer grids (9 centres), and by under 1% when relaxed further (10). In the first two of those tests, weaker couplings changed by up to 11% and 6%. All of those were at the Γ point. For five more centres in smaller cells of InGaZnO₄, In₂O₃ and ZnO, three of them at a mean-value point, the higher cutoff and finer grids changed none by over 4%. In narrower gaps the spin reaches further, and the errors are larger: for Se⁺ in Si, in PBEsol, 512 sites on a mesh changed the nearest Si's coupling by about 20%, and a weaker one by over a factor of two. Each PAW file was tested on a few small radicals or free ions, against all-electron X2C in PySCF in the same functional, with the coupling's operator by our own code. Each isotope below has VASP's error in a for the worst test with s-like spin, and for the worst with pure p or d spin, whose a comes from polarisation alone, where there was such a test. Those errors are percentages of the all-electron HSE06 value, and a positive one lies on the side away from zero. With p or d spin, much of r²SCAN's and PBEsol's difference from HSE06 in a is this error in the core's treatment, so b and the atoms' spins compare the functionals more fairly. The field gradients weren't tested in that way. Quadrupole couplings of B, Zn, Ga, Ge and In may be somewhat off. Searching 47 defects again, with three times the random moves, found a state that was over 0.1 eV lower at 5 of their 154 stable charges (3%), all in oxides.", "definitions": "Couplings are for H = S·A·I, with the state's whole spin S, and include the sign of the isotope's magnetic moment. The isotropic part a is the contact term. The axial part b is half of the dipolar principal value of largest size, so an axial tensor has a + 2b along its axis and a − b across it. At g = 2, 28.0 MHz splits a line by 1 mT. Vzz is the electric field gradient's principal value of largest size, and η is |Vxx − Vyy|/|Vzz|. In the methods other than HSE06, b and Vzz are from the principal values whose axes lie nearest to HSE06's. An atom's spin is the net spin, in electrons, of all the space that is nearer to it than to any other atom, so a vacancy's is shared among its neighbours. The parts by angular momentum are those within its PAW sphere, which misses much of a diffuse orbital and can take in some of a neighbour's. Places are in Å from the defect's middle. They and the axes are in the Cartesian frame of the primitive cell below. A small v is a vacancy.", "notes": ["Another state, with S = 1/2, was relaxed too, and in HSE06 lies 0.24 eV above this one.", "Spin lies in the d shell of Co. Except in high-spin d⁵ and octahedral d³, the missing orbital term can change its couplings by up to a factor of three, or even their sign.", "A small a of Zr is rough, and wasn't used in finding the point group. The couplings were calculated with VASP's fine grid doubled. "], "structure_in_HSE06": {"in_words": "One Co lies 0.33 Å from a 7-fold site of Zr, with 6 O at 1.84 to 2.15 Å.", "atoms_as_element_x_y_z_spin": ["Co 0.00 0.00 0.00 3.20", "O -1.61 0.89 -0.07 0.31", "O 1.15 1.39 -1.01 0.08", "O -0.77 -0.89 -1.69 0.12", "O 1.52 -1.24 -0.67 0.12", "O -1.10 -1.57 0.94 0.94", "O 0.73 1.22 1.62 0.07", "O 1.27 -1.41 2.06 0.01"]}, "spin_on_all_atoms_by_element": {"HSE06": {"Co": 3.2, "O": 1.8, "Zr": 0.0}, "DD-PBE0": {"Co": 3.17, "O": 1.83, "Zr": 0.0}, "r²SCAN": {"Co": 3.1, "O": 1.9, "Zr": 0.0}, "PBEsol": {"Co": 3.04, "O": 1.93, "Zr": 0.04}}, "isotopes": {"⁵⁹Co": {"I": "7/2", "γ/2π_MHz/T": 10.077, "Q_barn": 0.42, "natural_abundance_percent": 100.0, "tests_on_radicals": {"with pure d spin": {"all_electron_a_in_HSE06_MHz": -307, "VASP's_error_percent": {"HSE06": 6, "r²SCAN": 34, "PBEsol": 7}}}}, "¹⁷O": {"I": "5/2", "γ/2π_MHz/T": -5.774, "Q_barn": -0.0256, "natural_abundance_percent": 0.038, "tests_on_radicals": {"with s-like spin": {"all_electron_a_in_HSE06_MHz": -275, "VASP's_error_percent": {"HSE06": 3, "r²SCAN": 15, "PBEsol": 6}}, "with pure p spin": {"all_electron_a_in_HSE06_MHz": -58.8, "VASP's_error_percent": {"HSE06": 5, "r²SCAN": 69, "PBEsol": 19}}, "VASP's_error_in_b_in_HSE06_percent": 2}}, "⁹¹Zr": {"I": "5/2", "γ/2π_MHz/T": -3.975, "Q_barn": -0.176, "natural_abundance_percent": 11.22, "tests_on_radicals": {"with pure d spin": {"all_electron_a_in_HSE06_MHz": 241, "VASP's_error_percent": {"HSE06": 16, "r²SCAN": 58}}, "with s-like spin": {"all_electron_a_in_HSE06_MHz": -255, "VASP's_error_percent": {"HSE06": -12, "r²SCAN": -9, "PBEsol": -10}}, "VASP's_error_in_b_in_HSE06_percent": 0}}}, "about_the_shells": "No symmetry was imposed on the runs. The approximate point group has those of the crystal's operations that keep the nearby atoms within 0.07 Å (0.2 Å in a flexible network, if its bonds match), and the main spins and their couplings within 15%, in HSE06 or on a mesh if one was run. Spins and tensors are averaged over it, since the supercell and its k-point often have less symmetry than the defect. Where they split like nuclei by more than that, the group found is too low. A shell is the nuclei of one element that lie about as far from the defect's middle and whose principal values match within about 5% of the largest, by symmetry or by chance. Its values are their mean, and its place, neighbours and axis are those of one of them. Only the defect's own atoms, those with the most spin and the most strongly coupled are given, and none that lies nearly as close to the defect's image in the next cell. The values are for one frozen structure, whose spin can be gathered on fewer atoms than ESR finds. A real centre that hops or tunnels between like distortions shows their average, and one on another of the host's sites may differ.", "approximate_point_group": "C1", "shells": [{"nucleus": "⁵⁹Co", "count": 1, "role": "the defect's own and the one with the most spin in HSE06", "place_Å": "0.00 0.00 0.00", "neighbours": "6 O at 1.84 to 2.15 Å", "spin_on_each_atom": {"HSE06": 3.202, "DD-PBE0": 3.165, "r²SCAN": 3.1, "PBEsol": 3.038}, "spin_in_its_sphere_in_HSE06": {"s": 0.002, "p": 0.007, "d": 3.159}, "isotropic_a_MHz": {"HSE06": -131, "DD-PBE0": -126, "r²SCAN": -112, "PBEsol": -104}, "core's_part_of_a_in_HSE06_MHz": -167, "axial_b_MHz": {"HSE06": 36.1, "DD-PBE0": 35.3, "r²SCAN": 29.1, "PBEsol": 15.5}, "principal_values_in_HSE06_MHz": [-177, -156, -58.4], "axis_of_b_in_HSE06": "0.86 -0.51 -0.03", "quadrupole_coupling_eQVzz/h_MHz": {"HSE06": 154, "DD-PBE0": 150, "r²SCAN": 115, "PBEsol": 54.9}, "η_in_HSE06": 0.21}, {"nucleus": "¹⁷O", "count": 1, "place_Å": "-1.10 -1.57 0.94", "from_the_nearest_atom_with_the_most_spin_Å": 2.14, "neighbours": "1 Co at 2.14 Å and 2 Zr at 2.26 to 2.29 Å", "spin_on_each_atom": {"HSE06": 0.936, "DD-PBE0": 0.918, "r²SCAN": 0.838, "PBEsol": 0.619}, "spin_in_its_sphere_in_HSE06": {"s": 0.017, "p": 0.743}, "isotropic_a_MHz": {"HSE06": -18.0, "DD-PBE0": -17.4, "r²SCAN": -27.9, "PBEsol": -13.4}, "core's_part_of_a_in_HSE06_MHz": 23.5, "axial_b_MHz": {"HSE06": -24.3, "DD-PBE0": -23.8, "r²SCAN": -21.0, "PBEsol": -11.3}, "principal_values_in_HSE06_MHz": [-66.6, 10.3, 2.23], "axis_of_b_in_HSE06": "-0.53 0.67 0.52", "quadrupole_coupling_eQVzz/h_MHz": {"HSE06": -14.4, "DD-PBE0": -14.1, "r²SCAN": -12.1, "PBEsol": -5.37}, "η_in_HSE06": 0.25}, {"nucleus": "¹⁷O", "count": 1, "place_Å": "-1.61 0.89 -0.07", "from_the_nearest_atom_with_the_most_spin_Å": 1.84, "neighbours": "1 Co at 1.84 Å and 2 Zr at 2.11 to 2.18 Å", "spin_on_each_atom": {"HSE06": 0.311, "DD-PBE0": 0.327, "r²SCAN": 0.362, "PBEsol": 0.4}, "spin_in_its_sphere_in_HSE06": {"s": 0.012, "p": 0.26}, "isotropic_a_MHz": {"HSE06": -17.3, "DD-PBE0": -16.9, "r²SCAN": -20.5, "PBEsol": -15.0}, "core's_part_of_a_in_HSE06_MHz": 8.62, "axial_b_MHz": {"HSE06": 3.39, "DD-PBE0": 3.49, "r²SCAN": 3.62, "PBEsol": 3.18}, "principal_values_in_HSE06_MHz": [-21.6, -19.9, -10.6], "axis_of_b_in_HSE06": "0.27 0.47 0.84", "quadrupole_coupling_eQVzz/h_MHz": {"HSE06": -1.81, "DD-PBE0": -1.63, "r²SCAN": -1.38, "PBEsol": -1.21}, "η_in_HSE06": 0.87}, {"nucleus": "¹⁷O", "count": 1, "place_Å": "-0.77 -0.89 -1.69", "from_the_nearest_atom_with_the_most_spin_Å": 2.06, "neighbours": "2 Zr at 2.02 to 2.03 Å and 1 Co at 2.06 Å", "spin_on_each_atom": {"HSE06": 0.121, "DD-PBE0": 0.125, "r²SCAN": 0.129, "PBEsol": 0.159}, "spin_in_its_sphere_in_HSE06": {"s": 0.007, "p": 0.107}, "isotropic_a_MHz": {"HSE06": -10.8, "DD-PBE0": -10.6, "r²SCAN": -11.7, "PBEsol": -9.92}, "core's_part_of_a_in_HSE06_MHz": 3.49, "axial_b_MHz": {"HSE06": -4.15, "DD-PBE0": -4.19, "r²SCAN": -4.49, "PBEsol": -5.11}, "principal_values_in_HSE06_MHz": [-19.1, -6.94, -6.31], "axis_of_b_in_HSE06": "0.35 0.40 0.85", "quadrupole_coupling_eQVzz/h_MHz": {"HSE06": -1.58, "DD-PBE0": -1.59, "r²SCAN": -1.7, "PBEsol": -2.35}, "η_in_HSE06": 0.5}, {"nucleus": "¹⁷O", "count": 1, "place_Å": "1.15 1.39 -1.01", "from_the_nearest_atom_with_the_most_spin_Å": 2.06, "neighbours": "1 Co at 2.06 Å and 3 Zr at 2.13 to 2.24 Å", "spin_on_each_atom": {"HSE06": 0.084, "DD-PBE0": 0.087, "r²SCAN": 0.096, "PBEsol": 0.12}, "spin_in_its_sphere_in_HSE06": {"s": 0.007, "p": 0.07}, "isotropic_a_MHz": {"HSE06": -10.7, "DD-PBE0": -10.7, "r²SCAN": -11.7, "PBEsol": -10.0}, "core's_part_of_a_in_HSE06_MHz": 2.26, "axial_b_MHz": {"HSE06": -2.93, "DD-PBE0": -2.95, "r²SCAN": -2.94, "PBEsol": -2.86}, "principal_values_in_HSE06_MHz": [-16.6, -8.39, -7.24], "axis_of_b_in_HSE06": "0.55 0.70 -0.46", "quadrupole_coupling_eQVzz/h_MHz": {"HSE06": -1.91, "DD-PBE0": -1.93, "r²SCAN": -1.94, "PBEsol": -2.0}, "η_in_HSE06": 0.47}, {"nucleus": "¹⁷O", "count": 1, "place_Å": "1.52 -1.24 -0.67", "from_the_nearest_atom_with_the_most_spin_Å": 2.07, "neighbours": "1 Co at 2.07 Å and 3 Zr at 2.16 to 2.28 Å", "spin_on_each_atom": {"HSE06": 0.119, "DD-PBE0": 0.123, "r²SCAN": 0.138, "PBEsol": 0.156}, "spin_in_its_sphere_in_HSE06": {"s": 0.006, "p": 0.099}, "isotropic_a_MHz": {"HSE06": -9.19, "DD-PBE0": -9.06, "r²SCAN": -10.8, "PBEsol": -8.79}, "core's_part_of_a_in_HSE06_MHz": 3.25, "axial_b_MHz": {"HSE06": -3.19, "DD-PBE0": -3.23, "r²SCAN": -3.44, "PBEsol": -3.64}, "principal_values_in_HSE06_MHz": [-15.6, -6.51, -5.49], "axis_of_b_in_HSE06": "0.80 -0.53 -0.27", "quadrupole_coupling_eQVzz/h_MHz": {"HSE06": -1.58, "DD-PBE0": -1.6, "r²SCAN": -1.71, "PBEsol": -1.84}, "η_in_HSE06": 0.39}, {"nucleus": "¹⁷O", "count": 1, "place_Å": "0.73 1.22 1.62", "from_the_nearest_atom_with_the_most_spin_Å": 2.15, "neighbours": "3 Zr at 2.13 to 2.30 Å and 1 Co at 2.15 Å", "spin_on_each_atom": {"HSE06": 0.075, "DD-PBE0": 0.078, "r²SCAN": 0.091, "PBEsol": 0.122}, "spin_in_its_sphere_in_HSE06": {"s": 0.005, "p": 0.065}, "isotropic_a_MHz": {"HSE06": -8.41, "DD-PBE0": -8.37, "r²SCAN": -9.61, "PBEsol": -8.31}, "core's_part_of_a_in_HSE06_MHz": 2.08, "axial_b_MHz": {"HSE06": -2.46, "DD-PBE0": -2.48, "r²SCAN": -2.62, "PBEsol": -2.79}, "principal_values_in_HSE06_MHz": [-13.3, -6.68, -5.22], "axis_of_b_in_HSE06": "0.44 0.56 0.70", "quadrupole_coupling_eQVzz/h_MHz": {"HSE06": -1.51, "DD-PBE0": -1.51, "r²SCAN": -1.48, "PBEsol": -1.67}, "η_in_HSE06": 0.79}, {"nucleus": "⁹¹Zr", "count": 1, "place_Å": "-2.86 2.40 0.68", "from_the_nearest_atom_with_the_most_spin_Å": 3.8, "neighbours": "7 O at 2.05 to 2.26 Å", "spin_on_each_atom": {"HSE06": 0.01, "DD-PBE0": 0.011, "r²SCAN": 0.011, "PBEsol": 0.013}, "spin_in_its_sphere_in_HSE06": {"s": 0.003, "p": 0.002, "d": 0.005, "f": 0.001}, "isotropic_a_MHz": {"HSE06": -3.88, "DD-PBE0": -3.88, "r²SCAN": -3.89, "PBEsol": -4.88}, "axial_b_MHz": {"HSE06": -0.6, "DD-PBE0": -0.61, "r²SCAN": -0.66, "PBEsol": -0.77}, "principal_values_in_HSE06_MHz": [-5.08, -3.34, -3.22], "axis_of_b_in_HSE06": "-0.64 0.69 0.33", "quadrupole_coupling_eQVzz/h_MHz": {"HSE06": -28.9, "DD-PBE0": -29.0, "r²SCAN": -29.0, "PBEsol": -29.5}, "η_in_HSE06": 0.48}], "agreement_between_methods": {"about": "Each is against HSE06. The overlap is 1 − Σ|s − s′|/Σ(|s| + |s′|) over all atoms, and is 1 where their spins are the same. The counts and the mean are over the shells above that have a principal value of 5 MHz or more in HSE06, and the mean is of the changes' sizes, in the principal value whose axis lies nearest to that of HSE06's largest. DD-PBE0 has nearly HSE06's share of exact exchange in this host, so their agreement is little test.", "DD-PBE0": {"overlap_of_the_atoms'_spins": 0.99, "shells_with_the_same_sign_of_a": "8 of 8", "same_strongest_shell": true, "mean_change_in_the_largest_principal_value_percent": 1}, "r²SCAN": {"overlap_of_the_atoms'_spins": 0.96, "shells_with_the_same_sign_of_a": "8 of 8", "same_strongest_shell": true, "mean_change_in_the_largest_principal_value_percent": 10}, "PBEsol": {"overlap_of_the_atoms'_spins": 0.9, "shells_with_the_same_sign_of_a": "8 of 8", "same_strongest_shell": true, "mean_change_in_the_largest_principal_value_percent": 18}}, "host_crystal": {"space_group": "P2_1/c", "primitive_cell_Å": ["5.1534 0.0000 -0.0098", "0.0000 5.2249 0.0000", "-0.8617 0.0000 5.2606"], "supercell_matrix": [[-1, -2, -1], [1, -2, 1], [-2, 1, 1]], "nearest_image_Å": 12.5}, "run_times": ["a rough start in PBEsol or PBEsol+U, an HSE06 relaxation, and the couplings in HSE06 and then in the three other methods, in VASP (144 atoms): 26,430 s on 16 vCPUs (AMD EPYC).", "a rough start in PBEsol or PBEsol+U and an HSE06 relaxation of the other state, in VASP (144 atoms): 8,184 s on 16 vCPUs (Intel Xeon)."]}